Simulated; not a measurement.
{"formula": "YIn(PO4)2", "space_group": "I-4m2", "property": "band gap", "method": {"name": "HSE06, without phonons or spin–orbit coupling, but for the values that name the coupling", "program": "dft"}, "structure": {"cell": {"a": 6.817, "c": 5.949}, "sites": [["Y", "2a", 0, 0, 0], ["In", "2c", 0, 0.5, 0.25], ["P", "2b", 0, 0, 0.5], ["P", "2d", 0, 0.5, 0.75], ["O", "8i", 0.1774, 0, 0.6614], ["O", "8i", 0.3258, 0, 0.085]], "relaxed_in": "r²SCAN", "starting_structure": "a calculated one, made by putting other elements into a structure from the Materials Project or the Crystallography Open Database and relaxing it with the learned potential PET-OMat"}, "values": {"band_gap_eV": 5.29, "gap_type": "direct", "valence_top_at": "Γ", "conduction_bottom_at": "Γ", "least_direct_gap_eV": 5.29, "band_gap_with_spin_orbit_eV": 5.29}, "ground_state": {"method": "r²SCAN", "program": "dft", "energy_above_hull_meV_per_atom": 28, "band_gap_eV": 4.14, "magnetic_order": "none"}, "notes_on_the_results": {"notes": ["Spin–orbit coupling doesn't change the gap in r²SCAN on this structure, and so is taken not to change HSE06's."], "on_the_method": {"known_error": "In our tests on crystals other than halides to which it gave 4 to 6 eV, HSE06 missed 14 measured band gaps by 0.4 eV on average, nearly always too narrow, and 28 edges of absorption by as much, either way."}}, "run_times": {"this_property": ["HSE06 single point (12 atoms, 32 k-points): 11 s on 16 vCPUs (AMD EPYC).", "r²SCAN+SOC single point with band energies (12 atoms, 4×4×4 k-mesh, with a search for the band edges over many further k-points): 15 s on 16 vCPUs (AMD EPYC).", "Together these used 6.9 vCPU-minutes.", "Of these, the runs added for a study of the band edges with spin–orbit coupling (methods run: r²SCAN+SOC) used 4.0 vCPU-minutes.", "A calculation may also rest on runs that weren't added for it."]}}